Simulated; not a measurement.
{"formula": "CrAl2", "space_group": "Pnma", "property": "relaxed structure and formation energy", "method": {"name": "r²SCAN", "program": "dft", "known_error": "On magnetic metals in our tests, it missed measured formation enthalpies by 0.08 eV per atom and volumes by 2% on average."}, "notes": ["A learned potential took the relaxation's first steps, and DFT finished it. No distortion of lower symmetry was looked for, except any that an order of spins or orbitals brings, so the crystal may be unstable against one.", "The hull is built from a list of measured and predicted phases of these elements, in the same method. Most of those were relaxed by a learned potential and then loosely by DFT, which in a few left the potential's cell as it was.", "In our tests the cohesive energies of 22 transition metals missed by 0.4 eV per atom on average, and a compound carries its elements' errors in proportion.", "The states at the Fermi level are averaged over about 0.1 eV.", "A label such as Al1 counts that element's sites, in the structure's order.", "The formation energy is relative to antiferromagnetic bcc Cr and fcc Al.", "Our list of phases has no other structure of this formula, so none was compared.", "r²SCAN puts the magnetic metals Cr, Fe and Co too low in energy beside many of their compounds, so one that has been made can seem unstable, most of all where that element is among its competing phases. In our tests, the formation energies of CoSb, Co₂P, Zr₂Co, HfCo₂, FeGe, FeSi and Cr₃Si lay about 0.1 to 0.2 eV per atom above measured ones, but those of Pt's alloys with Cr or Fe (CrPt₃, FePt, FePt₃ and Fe₃Pt) lay about as far below.", "r²SCAN can give a metal moments that are too large, or that the real one lacks, and can choose the wrong order.", "r²SCAN's large moments on Cr made several metals' volumes over 5% too large in our tests."], "structure": {"cell": {"a": 5.492, "b": 3.855, "c": 8.366}, "sites": [["Cr", "4c", 0.1219, 0.25, 0.0942], ["Al", "4c", 0.1275, 0.25, 0.7578], ["Al", "4c", 0.1282, 0.25, 0.4228]], "relaxed_in": "r²SCAN", "before_relaxation": {"source": "a calculated one from the Alexandria database", "space_group": "Pnma", "cell": {"a": 5.228, "b": 3.948, "c": 8.266}, "sites": [["Cr", "4c", 0.1436, 0.25, 0.1194], ["Al", "4c", 0.1207, 0.25, 0.7827], ["Al", "4c", 0.1457, 0.25, 0.4413]]}}, "values": {"formation_energy_eV_per_atom": -0.146, "energy_above_hull_meV_per_atom": 65, "cohesive_energy_eV_per_atom": 3.7, "band_gap_eV": 0.0, "states_at_fermi_level_per_eV_per_atom": 0.43, "unenhanced_sommerfeld_coefficient_mJ_per_K2_per_mol_of_atoms": 1.01, "density_g_per_cm3": 3.97, "volume_Å3_per_atom": 14.76, "magnetic_order": "antiferromagnetic", "kind_of_order_is_decided_in_this_method": true, "net_moment_μB_per_formula_unit": 0.0, "dimensions_of_bonding": 3, "is_polar": false, "nearest_neighbours_Å": {"Cr–Al": 2.67, "Al–Al": 2.71}, "neighbours": {"Cr": "10 Al at 2.67 to 2.82 Å and 2 Cr at 2.83 Å [cuboctahedron]", "Al1": "5 Cr (2 at 2.67, 2 at 2.74 and 1 at 2.82 Å) and 7 Al at 2.72 to 2.82 Å [cuboctahedron]", "Al2": "7 Al at 2.71 to 2.82 Å and 5 Cr at 2.72 to 2.78 Å [cuboctahedron]"}, "lowest_mixture_of_other_formulas": [{"formula": "CrAl3", "space_group": "I4/mmm", "share_of_atoms": 0.667, "formation_energy_eV_per_atom": -0.201, "structure_is_from": "the Materials Project"}, {"formula": "CrAl", "space_group": "Pm-3m", "share_of_atoms": 0.333, "formation_energy_eV_per_atom": -0.232, "structure_is_by_analogy": true}], "energy_above_that_mixture_meV_per_atom": 65}, "run_times": {"relaxation_and_ground_state": ["The learned potential PET-OMat, first guess at the structure, which DFT may not use (12 atoms): 8 s on 4 vCPUs (AMD EPYC).", "r²SCAN single point, 3 runs (12 atoms): from 8 s (280 k-points, light settings) to 26 s (48 k-points, spin-polarised) on 4 vCPUs, summing to 46 s.", "r²SCAN single point, 33 runs (spin-polarised): from 7 s (12 atoms, 288 k-points, light settings) to 46 s (24 atoms, 144 k-points, light settings) on 16 vCPUs, summing to 8.7 min.", "r²SCAN relaxation, 6 runs (spin-polarised): from 32 s (12 atoms, 240 k-points, 6 steps) to 3.4 min (12 atoms, 240 k-points, 8 steps) on 16 vCPUs (AMD EPYC), summing to 11 min.", "r²SCAN single point with band energies (12 atoms, 504 k-points, bands at 240 k-points, spin-polarised): 46 s on 16 vCPUs (AMD EPYC).", "Together these used 5.4 vCPU-hours."]}}